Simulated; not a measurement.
{"formula": "BaCa2Ga2", "space_group": "C2/m", "property": "Bader charges", "method": {"name": "r²SCAN, with Bader's analysis of the density", "program": "our DFT code", "known_error": "In our tests on over 100 crystals, our DFT code's and VASP's mean charges of an element differed by 0.01 e in the median, and by about 0.3 e at most, in perchlorates, where our DFT code's match a calculation with all the electrons."}, "notes": ["A Bader charge is not an oxidation state: in a salt it's usually smaller, and in an alloy it also counts how the atoms share the space.", "Our own script averages the atoms' charges, and gives any maximum of the density on a bond between two like atoms of a non-metal or metalloid to those atoms.", "Electrons between the atoms, as in an electride, count as an atom's unless the density has a maximum there."], "caution": "The crystal's structure or ground state is in some doubt; see the notes after the results.", "structure": {"cell": {"a": 12.949, "b": 4.459, "c": 6.077, "beta": 101.65}, "sites": [["Ba", "2a", 0, 0, 0], ["Ca", "4i", 0.3425, 0, 0.413], ["Ga", "4i", 0.267, 0, 0.8931]], "relaxed_in": "r²SCAN", "starting_structure": "a calculated one from the Alexandria database"}, "values": {"mean_charges_e": {"Ba": 1.11, "Ca": 0.96, "Ga": -1.52}, "mean_basin_volumes_Å3": {"Ba": 35.6, "Ca": 26.2, "Ga": 41.9}}, "ground_state": {"method": "r²SCAN", "program": "our DFT code", "energy_above_hull_meV_per_atom": 60, "magnetic_order": "ferromagnetic", "kind_of_order_is_decided_in_this_method": false}, "notes_on_the_results": {"notes": ["The remaining notes are on the crystal's structure and ground state.", "The magnetic order is undecided, since no order with opposed spins was tried. DFT often gives a metal weak moments that the real one lacks, so this one's may not be real."]}, "run_times": {"this_property": ["Our DFT code, r²SCAN single point with Bader charges, 2 runs (5 atoms, 576 k-points, spin-polarised): 47 to 78 s each on 16 vCPUs (AMD EPYC)."]}}